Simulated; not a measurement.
{"formula": "LaNiC2", "space_group": "Amm2", "property": "relaxed structure and ground state", "method": {"name": "AM05", "program": "VASP 6.6.1", "in_general": "The crystal is relaxed with density functional theory in VASP, a plane-wave PAW code, using AM05, a GGA functional, with spin. DFT starts from a learned potential's guess (PET-MAD or PET-OMat) where that lies near the starting structure, and from the starting structure too where the guess goes far. A few collinear magnetic orders are tried wherever a moment survives, and the relaxation keeps the starting symmetry unless such an order lowers it. All this is at 0 K, for perfectly ordered crystals, without zero-point energy, spin–orbit coupling, a Hubbard U or long-range dispersion forces. VASP gives the energies, forces and stresses, and our own optimiser moves the atoms and the cell, with the stress corrected for the finite cutoff."}, "structure": {"cell": {"a": 3.948, "b": 4.526, "c": 6.028}, "sites": [["La", "2a", 0, 0, 0], ["Ni", "2b", 0.5, 0, 0.3895], ["C", "4e", 0.5, 0.151, 0.7]], "relaxed_in": "AM05", "starting_structure": "a calculated one from the Materials Project", "before_relaxation": {"space_group": "Amm2", "cell": {"a": 3.997, "b": 4.539, "c": 6.119}, "sites": [["La", "2a", 0, 0, 0], ["Ni", "2b", 0.5, 0, 0.389], ["C", "4e", 0.5, 0.1496, 0.6991]]}}, "values": {"volume_Å3_per_atom": 13.47, "density_g_per_cm3": 6.83, "band_gap_eV": 0.0, "magnetic_order": "none"}, "notes_on_the_results": {"notes": ["Relaxed LaNiC₂: space group Amm2, 4 atoms in the primitive cell, 13.47 Å³ per atom, 6.83 g/cm³", "Neighbours: La has 8 C (4 at 2.76 and 4 at 2.80 Å), 6 Ni (2 at 3.07 and 4 at 3.08 Å) and 4 La at 3.77 Å. Ni has 4 C (2 at 1.95 and 2 at 1.99 Å) and 6 La (2 at 3.07 and 4 at 3.08 Å). C has 1 C at 1.37 Å, 2 Ni at 1.95 and 1.99 Å and 4 La (2 at 2.76 and 2 at 2.80 Å). The shortest Ni–Ni distance is 3.77 Å.", "Elemental C couldn't be calculated in AM05, so there is no formation energy.", "Magnetism: no moments. No lower state came from starting with parallel spins.", "Band gap (AM05): none, so it is a metal. The density of states at the Fermi level, averaged over about 0.1 eV, is 0.54 per eV per atom."]}, "run_times": {"this_calculation": ["VASP, AM05 single point, 3 runs (4 atoms, light settings): from 21 s (392 k-points) to 47 s (392 k-points, spin-polarised) on 16 vCPUs (AMD EPYC), summing to 90 s.", "The learned potential PET-OMat, finite-difference Hessian to precondition DFT's relaxation, 2 runs (4 atoms): 9 to 10 s each on 4 vCPUs (AMD EPYC).", "VASP, AM05 relaxation, 2 runs (4 atoms): 1.8 min (384 k-points, 4 steps) and 3.2 min (2,016 k-points, 3 steps) on 16 vCPUs (AMD EPYC).", "VASP, AM05 single point with band energies (4 atoms, 810 k-points, bands at 356 k-points): 76 s on 16 vCPUs (AMD EPYC).", "Together these used 2.1 vCPU-hours."]}}